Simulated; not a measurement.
{"material": "amorphous Bi₇₀Ta₃₀ oxide", "family": "optical oxide films and glasses", "design": {"base": "Bi", "second": "Ta", "second_percent": 30, "third": null, "third_percent": 0, "fourth": null, "fourth_percent": 0}, "nominal_atomic_percent": {"Bi": 25.0, "O": 64.29, "Ta": 10.71}, "method": "The learned potential PET-MAD-S 1.6 cooled 6 melts of about 101 atoms (starting temperature 4100 to 4500 K) at 91 to 99 K/ps, with its pressure corrected to DFT's, to 45% of their starting temperature, and then to 300 K in a few ps. r²SCAN+rVV10 then relaxed each glass's atoms and volume at 0 K. Springs kept the hot anions from pairing. So fast a quench leaves more disorder than a real glass has, and the composition may really crystallise or unmix. VASP then calculated the cells in r²SCAN+rVV10 at one k-point, without spin. A cell counts as relaxed if no force is over 0.15 eV/Å. A learned potential proposes how the ions follow a strain or a field, and directions in which it slides are pinned. That can leave one cell's modulus a fifth too high. The moduli are Voigt's averages, an upper bound. Neighbours are counted within 1.32 times the cation's usual distance to its three nearest anions, and their means are over the cations. The mean bond length averages each kind of bond's median. The formation energy is from the elements' crystals and molecules, whose runs had their own cutoff and k-meshes, with no correction. The electrons' responses are plain r²SCAN's. ε∞ and the Born charges are from our DFT code, by perturbation theory on a 3×3×3 mesh, and the ions' part of κ from its r²SCAN+rVV10 forces at one k-point. For the charges and the ions' part, our DFT code first relaxed each cell's atoms and volume again, in r²SCAN+rVV10. ε∞, the other values and any relaxed structure shown are of the cells as VASP had relaxed them. The spectrum is VASP's, of independent electrons on a 2×2×2 mesh, with the empty bands raised by HSE06's shift. Tauc's line is fitted where α is 30,000 to 200,000 per cm, and no gap is given where it ends well below the cells' lowest transitions. The index is at 633 nm, from our DFT code's ε∞, with that spectrum's dispersion.", "check_against_measurements": {"summary": "Against measurements on dense films and bulk glasses of oxides and oxynitrides, this method's mean error, and its root-mean-square error in a change, were: density 1% low and 5% (45 cases); Young's modulus 18% low and 21% (29 cases); index 1% high and 3% (34 cases); dielectric constant κ 3% low and 37% (76 cases); Tauc gap 13% low and 23% (31 cases, and 1 with no value). Over amorphous materials of all sorts, they were 1% high and 2% for 50 bond lengths, and 1% high and 13% for 53 coordination numbers. No formation energy or thermal conductivity was compared. Those cases had ε∞, the Born charges and the forces from VASP, so the index and κ with our DFT code's haven't been compared with measurements.", "properties": {"density": {"bar": "met", "least_change_taken_as_resolved": "12%"}, "Young's modulus": {"bar": "missed, with an error in a change of 21% (23% among films), against a bar of 11% and 64% for predicting no change", "least_change_taken_as_resolved": "26%"}, "refractive index": {"bar": "missed, with an error in a change of 4.1% among films, against a bar of 3.5% and 19% for predicting no change", "least_change_taken_as_resolved": "7%"}, "dielectric constant κ": {"bar": "missed, with an error in a change of 37% (45% among films), against a bar of 15% and 90% for predicting no change", "least_change_taken_as_resolved": "57%"}, "Tauc gap": {"bar": "missed, with an error in a change of 23%, against a bar of 9% and 39% for predicting no change", "least_change_taken_as_resolved": "26%"}, "mean bond length": {"bar": "missed, with an error in a change of 2.7% among films, against a bar of 2% and 22% for predicting no change", "least_change_taken_as_resolved": "4%"}, "mean coordination number": {"bar": "missed, with an error in a change of 13% (15% among films), against a bar of 10% and 69% for predicting no change", "least_change_taken_as_resolved": "17%"}}}, "density_g_per_cm3": {"mean": 8.48, "standard_error": 0.156, "cells": 6}, "youngs_modulus_gpa": {"mean": 58.266, "standard_error": 2.762, "cells": 6}, "refractive_index": {"mean": 2.319, "standard_error": 0.045, "cells": 4}, "static_dielectric_constant": {"mean": 30.68, "standard_error": 2.5, "cells": 4}, "tauc_gap_ev": {"mean": 3.605, "standard_error": 0.033, "cells": 4}, "mean_coordination": {"mean": 5.514, "standard_error": 0.066, "cells": 6}, "mean_bond_length_angstrom": {"mean": 2.213, "standard_error": 0.009, "cells": 6}, "formation_energy_ev_per_atom": {"mean": -1.984, "standard_error": 0.009, "cells": 6}, "reuss_lower_bound_on_youngs_modulus_gpa": 51.869, "neighbours": {"Bi": {"O": {"number": 5.53, "median_distance_angstrom": 2.32}}, "O": {"Bi": {"number": 2.147, "median_distance_angstrom": 2.32}, "Ta": {"number": 0.915, "median_distance_angstrom": 1.96}}, "Ta": {"O": {"number": 5.477, "median_distance_angstrom": 1.96}}}, "spectrum": {"note": "Near and below the gap it includes the defect states that so fast a quench leaves.", "photon_energy_ev": [2.6, 3.1, 3.6, 4.1, 4.6, 5.1, 5.6, 6.1, 6.6], "epsilon_2": [0.0, 0.0, 0.073, 0.585, 1.97, 3.953, 6.02, 7.003, 7.282]}, "notes_on_the_results": {"remarks": ["HSE06's highest filled and lowest empty levels at Γ, which may be a defect's, lie 3.41, 3.85, 3.41, 3.77 eV apart in the cells. It puts the six levels on each side of the gap 0.75 eV further apart, on average, than r²SCAN does.", "Tauc's line is fitted to the cells' mean r²SCAN spectrum of independent electrons, raised by that much, where α is 30,000 to 200,000 cm⁻¹. α first reaches 10,000 cm⁻¹ at 3.75 eV and 100,000 cm⁻¹ at 4.40 eV.", "The cells' own indices are 2.215, 2.279, 2.355, 2.421, and those cells' mean density is 8.467 g/cm³."]}, "run_times": ["r²SCAN response to a field in our DFT code, 8 runs (100 to 101 atoms): 39 to 59 s each on one H100.", "r²SCAN+rVV10 relaxation in our DFT code, 4 runs (100 to 101 atoms): 78 to 460 s each on 8 vCPUs (AMD EPYC, Intel Xeon).", "r²SCAN+rVV10 force constants in our DFT code, along moves proposed by the learned potential PET-MAD-S 1.6, 4 runs (100 to 101 atoms): 262 to 1,157 s each on 8 vCPUs (AMD EPYC, Intel Xeon)."]}